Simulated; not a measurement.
{"formula": "TbB2", "space_group": "P6/mmm", "property": "relaxed structure and ground state", "method": {"name": "r²SCAN", "program": "our DFT code", "in_general": "The crystal is relaxed with density functional theory in our DFT code, a plane-wave PAW code, using r²SCAN, a meta-GGA functional, with spin. DFT starts from a learned potential's guess (PET-MAD or PET-OMat) where that lies near the starting structure, and from the starting structure too where the guess goes far. A few collinear magnetic orders are tried wherever a moment survives, and the relaxation keeps the starting symmetry unless such an order lowers it. All this is at 0 K, for perfectly ordered crystals, without zero-point energy, spin–orbit coupling, a Hubbard U or long-range dispersion forces.", "caveats": ["Holding 4f in the core leaves false steps in formation energy. Beyond La's own error against measurement, our sesquioxides in plain r²SCAN are bound too weakly by 0.4 eV for each Pr, 0.25 for Nd and 0.1 for Sm, and too strongly by up to 0.1 for Tb to Er and 0.2 for Tm.", "The steps are smaller in alloys. The energy above competing phases mostly cancels these steps. A frozen 4f shell overstates the lanthanides' contraction. In our r²SCAN tests against measured cells, insulators' volumes were typically 2% too large with Pr or Nd and 1 to 2% too small with Dy to Tm, against 0.5% too large with Y, La or Lu.", "Our PAW files hold the 4f electrons of Tb in the core, as those of a trivalent ion, so its 4f moments and levels are left out unless a method treats that shell by name."]}, "notes": ["Tb is calculated as trivalent, with its 4f electrons held in the core, so their moment and levels are left out. Its PAW file is pslibrary's, regenerated by Quantum ESPRESSO 7.5's atomic code with an added f projector that was set by agreement with VASP.", "Holding 4f in the core leaves false steps in formation energy. Beyond La's own error against measurement, our sesquioxides in plain r²SCAN are bound too weakly by 0.4 eV for each Pr, 0.25 for Nd and 0.1 for Sm, and too strongly by up to 0.1 for Tb to Er and 0.2 for Tm. Gd's and Lu's, with 4f in the valence, are 0.15 and 0.2 too weak on that scale. The steps are smaller in alloys. The energy above competing phases mostly cancels these steps. A frozen 4f shell overstates the lanthanides' contraction. In our r²SCAN tests against measured cells, insulators' volumes were typically 2% too large with Pr or Nd and 1 to 2% too small with Dy to Tm, against 0.5% too large with Y, La or Lu."], "values": {"volume_Å3_per_atom": 12.29, "density_g_per_cm3": 8.13, "band_gap_eV": 0.0, "magnetic_order_without_4f_moments": "none"}, "structure": {"cell": {"a": 3.302, "c": 3.904}, "sites": [["Tb", "1a", 0, 0, 0], ["B", "2d", "1/3", "2/3", 0.5]], "relaxed_in": "r²SCAN", "starting_structure": "a measured one from the Crystallography Open Database", "before_relaxation": {"space_group": "P6/mmm", "cell": {"a": 3.296, "c": 3.889}, "sites": [["Tb", "1a", 0, 0, 0], ["B", "2d", "1/3", "2/3", 0.5]]}}, "measured": ["Measured at an unlisted temperature: a = 3.296 Å and c = 3.889 Å (High Temperatures-High Pressures 22, 453, 1990; COD 1510844). The relaxed volume is 0.8% larger."], "notes_on_the_results": {"notes": ["Relaxed TbB₂: space group P6/mmm, 3 atoms in the primitive cell, 12.29 Å³ per atom, 8.13 g/cm³", "Neighbours: Tb has 12 B at 2.73 Å and 6 Tb at 3.30 Å. B has 3 B at 1.91 Å and 6 Tb at 2.73 Å.", "Formation energy: −0.615 eV per atom, from hcp Tb (space group P6_3/mmc) and α-rhombohedral B (space group R-3m).", "Magnetism: no moments. No lower state came from starting with parallel spins. Tb's 4f moment is left out, since its 4f electrons are held in the core.", "Band gap (r²SCAN): none, so it is a metal. The density of states at the Fermi level, averaged over about 0.1 eV, is 0.30 per eV per atom."]}, "run_times": {"this_calculation": ["Our DFT code, r²SCAN single point, 4 runs (3 atoms): from 3 s (294 k-points, spin-polarised) to 4 s (1,089 k-points, spin-polarised, light settings) on 4 vCPUs (AMD EPYC), summing to 13 s.", "Our DFT code, r²SCAN relaxation, 2 runs (3 atoms, 6 steps): 5 s (1,210 k-points) and 8 s (6,800 k-points) on 4 vCPUs (AMD EPYC).", "Our DFT code, r²SCAN single point with band energies (3 atoms, 1,440 k-points, bands at 414 k-points): 4 s on 4 vCPUs (AMD EPYC).", "Together these used 2.0 vCPU-minutes."]}}